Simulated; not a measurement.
{"what": "The passage of one Cr atom through monolayer 1H-WSe₂ with no defect, at 2% biaxial tension.", "series": ["Metals through monolayer 1H-WSe₂ with no defect, at 2% biaxial tension (the metal changes)", "Cr through monolayer 1H-WSe₂ with no defect, under biaxial tension (the strain changes)"], "method": "Plane-wave PAW DFT in our DFT code, with a smooth cutoff about 480 eV, Gaussian smearing of 0.01 eV, a dipole correction and a search for lower electronic states at each minimum and top. Structures, and every value that names no other method, are from r²SCAN+rVV10 on Γ alone, at its own lattice constant. The values of HSE06+rVV10, rev-vdW-DF2, RPBE are single points at those structures, and not their own minima or saddles. HSE06's rVV10 has our DFT code's own fitted damping. RPBE has no dispersion. Each value under energies includes the change that r²SCAN+rVV10 gave on a Γ-centred 3×3 k-mesh. The periodic cell is neutral, with one guest, and the sheet free-standing, with no substrate, metal film or field. Energies are static, with no zero-point or thermal terms, and with collinear spin and no spin–orbit coupling.", "search": "The learned potential PET-MAD-S 1.6 proposed the structures: it dropped the atom on up to ten spots of each face (or of one, where they're alike) and put it at 16 random places in the sheet, all within 2.5 Å of the cell's middle, and relaxed 14 ways through, of which 1 had its minima relaxed in DFT. The minima and tops given here were then relaxed in r²SCAN+rVV10, with every atom free and the cell fixed, the tops by a climbing elastic band. The atom was also dropped on any of the usual sites that those lacked in r²SCAN+rVV10 itself. The path is the lowest over all those hops, which may be joined through copies by symmetry. Hops that looked far lower than the highest weren't climbed. No path was tried on which the atom stays behind in place of one of the sheet's, so a lower route may exist. The landings and the path were chosen on the coarser k-mesh. In choosing the deepest minimum, one more within 0.15 eV of the lowest was also compared on the finer one.", "lab_check": "The barriers are unchecked, as we found no measured one for a metal's passage through a known opening. Against related measurements, mostly on supported sheets or bulk crystals, r²SCAN+rVV10 missed two of our marks. Taking a top under the free atom's energy plus 0.3 eV as passable, it gave 4 of 5 reported outcomes (3 of them inferred with DFT's help), but not the only one that was blocked, Au at bilayer silica. For K on graphene it gave a binding 46% (0.46 eV) stronger, and a height just over 7% lower, than those on graphite, against marks of 25% and 7%. It met our marks on 6 bond lengths in graphene's holes (1.2% off on average; 4 are EXAFS fits of N-doped carbon powders) and on adatoms' sites and magnetism (5 of 6 right, but not Co's site).", "known_errors": "The search can miss a lower path or minimum. A second one, with other random starts and twice the effort, moved 5 of 58 random cases' barriers by over 0.1 eV: one down by 0.4 eV (53%), and four up by 8 to 14%. Another learned potential led DFT to a barrier over 0.1 eV lower in 2 of 27 (by 4 to 5%), and to such a deeper minimum in 1 of 28 (by 7% of its binding). Cells about twice as large moved 10 barriers by 0.05 eV on average (1.5% of their mean, but 45% of the smallest), and their binding energies by up to 7%, though the cases that depend most on the k-mesh weren't among them. In 4 cases VASP, on the same structures, differed by up to 0.02 eV in the barrier (at most 8%) and up to 0.13 eV in the binding energy (29% of that one).", "definitions": "A minimum counts if the guest has pulled none of the sheet's atoms from its place, or else only where no other was found. A landing is the lowest such one that an atom dropped from that side relaxed into, which can lie within the sheet, or at which the proposed paths stopped at over 2.2 Å from the middle on that side, if the way from there has the same top. A barrier is the path's top over that landing, so it leaves out the energy to get away again afterwards. The binding energy is the free atom's and the empty sheet's, less that of the deepest minimum that counts, which needn't lie on the path. A height is over the sheet's middle plane, as that lies about the atom. The solid metal is antiferromagnetic bcc Cr.", "empty_sheet": {"cell": "W27Se54", "unstrained_lattice_constant_A": 3.299, "faces_are_alike": true, "widest_straight_channel_radius_to_the_nuclei_A": 1.94, "cell_moment_muB": {"r²SCAN+rVV10": 0.0, "HSE06+rVV10": 0.0, "rev-vdW-DF2": 0.0, "RPBE": 0.0}, "highest_filled_and_lowest_empty_level_from_the_upper_vacuum_eV": {"r²SCAN+rVV10": [-5.44, -3.98], "HSE06+rVV10": [-5.65, -3.86]}}, "free_atom_moment_muB": {"r²SCAN+rVV10": 6.0, "HSE06+rVV10": 6.0, "rev-vdW-DF2": 6.0, "RPBE": 6.0}, "outcome": "In r²SCAN+rVV10 the cell's moment is 6 μB at the upper landing and 2 at the top, so the barrier assumes that the spin changes freely on the way.", "energies": {"barrier_from_above_eV": {"r²SCAN+rVV10": 1.46, "HSE06+rVV10": 2.06, "rev-vdW-DF2": 0.79, "RPBE": 1.18}, "binding_energy_eV": {"r²SCAN+rVV10": 0.93, "HSE06+rVV10": 0.8, "rev-vdW-DF2": 0.93, "RPBE": 0.44}, "top_over_the_free_atom_eV": {"r²SCAN+rVV10": 0.53, "HSE06+rVV10": 1.26, "rev-vdW-DF2": -0.14, "RPBE": 0.73}, "deepest_minimum_over_the_solid_metal_eV": {"r²SCAN+rVV10": 2.81}, "top_over_the_solid_metal_eV": {"r²SCAN+rVV10": 4.28}}, "agreement": {"barrier_from_above": "The 4 functionals span 1.27 eV (87% of r²SCAN+rVV10's value), and agree on the sign.", "binding_energy": "The 4 functionals span 0.49 eV (53% of r²SCAN+rVV10's value), and agree on the sign.", "top_over_the_free_atom": "The 4 functionals span 1.40 eV (264% of r²SCAN+rVV10's value), and differ in sign."}, "rates": {"about": "log₁₀ of the passages a second of an atom at the upper landing, by Arrhenius's law with an assumed, and not calculated, attempt frequency of 10¹³ per second. It leaves out getting away on the far side, and the atom's leaving by easier ways.", "at_100_C": {"r²SCAN+rVV10": -6.7, "HSE06+rVV10": -14.8, "rev-vdW-DF2": 2.3, "RPBE": -2.9, "spread_in_decades": 17.2}, "at_400_C": {"r²SCAN+rVV10": 2.1, "HSE06+rVV10": -2.4, "rev-vdW-DF2": 7.1, "RPBE": 4.2, "spread_in_decades": 9.5}}, "landing_from_above": {"height_A": 3.36, "nearest_neighbours_A": {"Se": [2.62, 2.62, 2.62]}, "guest_hirshfeld_moment_muB": 4.94, "guest_bader_charge_e": 0.49, "largest_move_of_a_sheet_atom_A": 0.06, "cell_moment_muB": {"r²SCAN+rVV10": 6.0, "HSE06+rVV10": 6.0, "rev-vdW-DF2": 6.0, "RPBE": 6.0}, "highest_filled_and_lowest_empty_level_from_the_upper_vacuum_eV": {"r²SCAN+rVV10": [-4.14, -3.99], "HSE06+rVV10": [-4.03, -3.78]}}, "top_of_the_path": {"height_A": 0.84, "nearest_neighbours_A": {"Se": [2.29, 2.49, 2.49, 2.51], "W": [2.34, 2.37, 2.81]}, "guest_hirshfeld_moment_muB": 1.79, "guest_bader_charge_e": 0.72, "sheet_bonds_opened": ["Se–W from 2.54 to 3.77 Å", "Se–W from 2.54 to 3.26 Å"], "largest_move_of_a_sheet_atom_A": 0.9, "cell_moment_muB": {"r²SCAN+rVV10": 2.0, "HSE06+rVV10": 2.0, "rev-vdW-DF2": 2.0, "RPBE": 2.0}, "highest_filled_and_lowest_empty_level_from_the_upper_vacuum_eV": {"r²SCAN+rVV10": [-4.96, -4.39], "HSE06+rVV10": [-5.44, -4.2]}, "energy_of_bending_the_sheet_alone_eV": 4.2}, "path": {"about": "From above to below, in r²SCAN+rVV10, without the finer mesh. Energies count from the landing from above, and the images' include the smearing's entropy.", "steps": [{"minimum_eV": 0.0, "height_A": 3.36, "nearest_neighbours_A": {"Se": [2.62, 2.62, 2.62]}}, {"hop": "climbed", "top_eV": 1.38, "images_height_A": [3.36, 3.68, 3.61, 3.0, 2.36, 1.62, 1.28, 1.33, 1.36], "images_eV": [0.0, 0.17, 0.12, 0.45, 1.03, 1.23, 1.38, 1.14, 1.01], "images_cell_moment_muB": [6.0, 6.0, 6.0, 6.0, 4.0, 4.0, 2.0, 2.0, 2.0]}, {"minimum_eV": 1.01, "height_A": 1.36, "nearest_neighbours_A": {"Se": [2.21, 2.6, 2.6], "W": [2.48, 2.48, 3.09]}}, {"hop": "climbed", "top_eV": 1.39, "images_height_A": [1.36, 0.99, 0.84, 0.71, 0.16, -0.01], "images_eV": [1.01, 1.18, 1.39, 1.24, 0.71, 0.44], "images_cell_moment_muB": [2.0, 2.0, 2.0, 2.0, 2.0, 2.0]}, {"minimum_eV": 0.44, "height_A": -0.01, "nearest_neighbours_A": {"W": [2.36, 2.36, 2.37], "Se": [2.5, 2.5, 2.51, 2.51, 2.52, 2.52]}}, {"hop": "climbed", "top_eV": 1.39, "images_height_A": [-0.01, -0.17, -0.71, -0.84, -1.0, -1.36], "images_eV": [0.44, 0.78, 1.24, 1.39, 1.18, 1.01], "images_cell_moment_muB": [2.0, 0.0, 2.0, 2.0, 2.0, 2.0]}, {"minimum_eV": 1.01, "height_A": -1.36, "nearest_neighbours_A": {"Se": [2.21, 2.6, 2.6], "W": [2.48, 2.48, 3.09]}}, {"hop": "a copy of another by symmetry", "top_eV": 1.38, "images_height_A": [-1.36, -1.33, -1.28, -1.62, -2.36, -3.0, -3.61, -3.68, -3.36], "images_eV": [1.01, 1.14, 1.38, 1.23, 1.03, 0.45, 0.12, 0.17, 0.0], "images_cell_moment_muB": [2.0, 2.0, 2.0, 4.0, 4.0, 6.0, 6.0, 6.0, 6.0]}, {"minimum_eV": 0.0, "height_A": -3.36, "nearest_neighbours_A": {"Se": [2.62, 2.62, 2.62]}}]}, "structures": {"about": "Cartesian positions in Å, from r²SCAN+rVV10, of the guest and of 24 of the sheet's atoms about its way.", "cell": [[15.143, 8.743, 0.0], [-15.143, 8.743, 0.0], [0.0, 0.0, 17.0]], "empty": ["W 3.37 1.94 0.00", "W 0.00 1.94 0.00", "Se 1.68 0.97 1.64", "Se 1.68 0.97 -1.64", "Se 0.00 3.89 1.64", "Se 0.00 3.89 -1.64", "W -3.36 -3.89 0.00", "Se -1.68 -4.86 1.64", "Se -1.68 -4.86 -1.64", "W 0.00 -3.89 0.00", "Se 1.68 -4.86 1.64", "Se 1.68 -4.86 -1.64", "W -1.68 -0.97 0.00", "Se 0.00 -1.94 1.64", "Se 0.00 -1.94 -1.64", "W 3.36 -3.89 0.00", "W 1.68 -0.97 0.00", "Se 3.37 -1.94 1.64", "Se 3.37 -1.94 -1.64", "Se -3.37 -1.94 1.64", "Se -3.37 -1.94 -1.64", "W -3.37 1.94 0.00", "Se -1.68 0.97 1.64", "Se -1.68 0.97 -1.64"], "landing_from_above": ["Cr -1.68 -0.97 3.39", "W 3.37 1.95 0.00", "W 0.01 1.95 0.01", "Se 1.70 0.98 1.65", "Se 1.69 0.97 -1.64", "Se 0.01 3.90 1.64", "Se 0.00 3.88 -1.64", "W -3.36 -3.90 0.01", "Se -1.68 -4.88 1.65", "Se -1.68 -4.86 -1.64", "W 0.00 -3.90 0.01", "Se 1.69 -4.87 1.64", "Se 1.68 -4.86 -1.64", "W -1.68 -0.97 0.04", "Se 0.04 -1.96 1.68", "Se -0.01 -1.94 -1.61", "W 3.36 -3.88 0.00", "W 1.69 -0.96 0.01", "Se 3.38 -1.94 1.64", "Se 3.36 -1.94 -1.64", "Se -3.40 -1.96 1.68", "Se -3.35 -1.94 -1.61", "W -3.38 1.95 0.01", "Se -1.68 1.01 1.68", "Se -1.68 0.96 -1.61"], "top_of_the_path": ["Cr -0.07 -0.60 1.02", "W 3.39 1.93 0.01", "W -0.06 2.03 0.01", "Se 1.70 1.01 1.73", "Se 1.69 0.94 -1.57", "Se -0.02 3.94 1.64", "Se 0.00 3.90 -1.69", "W -3.40 -3.84 0.02", "Se -1.77 -4.89 1.73", "Se -1.62 -4.78 -1.54", "W 0.04 -3.98 0.25", "Se 1.81 -4.97 1.72", "Se 1.66 -4.80 -1.54", "W -2.12 -0.80 -0.09", "Se 0.22 -2.44 2.37", "Se 0.00 -1.85 -1.15", "W 3.43 -3.87 0.05", "W 2.08 -1.01 0.10", "Se 3.61 -1.99 1.75", "Se 3.50 -2.00 -1.70", "Se -3.53 -1.91 1.64", "Se -3.52 -2.01 -1.78", "W -3.42 1.99 -0.06", "Se -1.79 1.07 1.70", "Se -1.75 1.09 -1.72"]}, "run_times": ["relaxation with r²SCAN+rVV10 in our DFT code (3 atoms): 8 s on 8 vCPUs (AMD EPYC).", "starting structures, relaxed by the learned potential PET-MAD-S 1.6 (81 atoms): 60 s on 4 vCPUs (AMD EPYC).", "r²SCAN+rVV10 relaxations in our DFT code, with searches for lower electronic states, 9 runs (81 to 82 atoms): 211 to 2,049 s each on 16 vCPUs (AMD EPYC, AMD EPYC 9755, Intel Xeon).", "a search for resting places and paths, by the learned potential PET-MAD-S 1.6 (82 atoms): 2,421 s on 8 vCPUs (AMD EPYC).", "r²SCAN+rVV10 climbing elastic band in our DFT code, with a search for lower electronic states at its top, 3 runs (82 atoms): 1,843 to 3,449 s each on 16 vCPUs (AMD EPYC, Intel Xeon).", "single points in our DFT code, with searches for lower electronic states, by r²SCAN+rVV10, rev-vdW-DF2, RPBE, 5 runs (1 to 82 atoms): 35 to 2,017 s each on 16 vCPUs (AMD EPYC, AMD EPYC 9755, Intel Xeon, Intel Xeon 6975P-C).", "HSE06+rVV10 single point in our DFT code, started from r²SCAN+rVV10's, with searches for lower electronic states, 3 runs (81 to 82 atoms): 48 to 62 s each on one H100.", "single points in our DFT code, with searches for lower electronic states, by r²SCAN+rVV10 (81 atoms): 683 s on 16 vCPUs (Intel Xeon).", "HSE06+rVV10 single point in our DFT code, started from r²SCAN+rVV10's, with searches for lower electronic states (1 atoms): 17 s on one H200.", "r²SCAN+rVV10 relaxation of the solid metal in our DFT code (2 atoms): 10 s on 8 vCPUs (AMD EPYC)."]}